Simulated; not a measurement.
{"formula": "Ti3Pt5", "space_group": "Ibam", "property": "electric field gradients and quadrupole couplings", "method": {"name": "r²SCAN", "program": "our DFT code", "known_error": "In our tests on 74 crystals, 83 quadrupole couplings of various elements lay typically 10% from the measured ones, and within 25% four times in five, though small ones can be far off."}, "notes": ["The gradients are for atoms at rest. Vzz is the tensor's principal value of largest size. A coupling is the size of eQVzz/h, for the isotope's tabulated quadrupole moment Q (Stone, IAEA, INDC(NDS)-0833, 2021). A site's number counts its element's sites in the structure's order.", "Spin–orbit coupling is left out, which can move the gradients at and beside Pt. In our tests it moved some heavy elements' by next to nothing, and Bi's in Bi₂Se₃ by over half."], "caution": "Some of these results are doubtful; see the notes after them.", "values": {"sites": {"Ti1": {"Vzz_1e21_V_per_m2": 2.94, "asymmetry": 0.72, "Vzz_axis": "along a (towards a neighbouring Pt)", "isotope": "49Ti", "quadrupole_coupling_size_MHz": 17.6, "highest_NQR_line_MHz": 3.56}, "Ti2": {"Vzz_1e21_V_per_m2": 0.65, "asymmetry": 0.65, "Vzz_axis": "at 73° to its shortest bond (to Pt)", "isotope": "49Ti", "quadrupole_coupling_size_MHz": 3.89, "highest_NQR_line_MHz": 0.795}, "Pt1": {"Vzz_1e21_V_per_m2": null}, "Pt2": {"Vzz_1e21_V_per_m2": null}, "Pt3": {"Vzz_1e21_V_per_m2": null}}}, "structure": {"cell": {"a": 5.449, "b": 10.984, "c": 8.222}, "sites": [["Ti", "4a", 0, 0, 0.25], ["Ti", "8j", 0.2081, 0.3544, 0], ["Pt", "4b", 0.5, 0, 0.25], ["Pt", "8g", 0, 0.243, 0.25], ["Pt", "8j", 0.2112, 0.103, 0]], "relaxed_in": "r²SCAN", "starting_structure": "a calculated one from the Materials Project"}, "ground_state": {"method": "r²SCAN", "program": "our DFT code", "energy_above_hull_meV_per_atom": 0, "magnetic_order": "none"}, "notes_on_the_results": {"notes": ["In 10²¹ V/m², Vzz comes out as +6.56 (asymmetry 0.08) at Pt1, −5.3 (asymmetry 0.19) at Pt2 and +6.07 (asymmetry 0.37) at Pt3. That isn't given as a value, since it's what is left of large parts that cancel, on which our codes have disagreed.", "At Ti2, a coarser mesh of k-points changes the gradient by 5%.", "The remaining notes are on the crystal's structure and ground state.", "An estimate puts this formula's other structure higher. It rests on a stored DFT result in VASP's r²SCAN+rVV10, shifted by a fit to the scale of our DFT code's r²SCAN. Only the shift depends on a structure that a learned potential relaxed."]}, "run_times": {"this_property": ["Our DFT code, r²SCAN single point with electric field gradients, 2 runs (16 atoms): 8 s (360 k-points) and 18 s (768 k-points) on 16 vCPUs (AMD EPYC)."]}}